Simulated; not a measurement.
{"material": "amorphous Ge₂₄S₅₀Te₂₆", "nominal_atomic_percent": {"Ge": 24.0, "S": 50.0, "Te": 26.0}, "how_its_cells_were_made": "A learned potential (a NEP) cooled 6 melts of about 100 atoms (starting temperature 1200 K) at 0.7 K/ps, under 0.3 GPa, and another, PET-MAD, annealed them. VASP, in r²SCAN+rVV10 without spin, then relaxed each glass's atoms and volume at 0 K. The melts were cooled under a load, which was chosen to bring six trial glasses near their measured densities. So fast a quench leaves more disorder than a real glass has, and the composition may really crystallise or unmix.", "cells": 6, "density": {"method": "The volume that VASP's r²SCAN+rVV10 gave after the learned potential's quench.", "known_error": "It was about 4% under the measured density in 32 chalcogenide glasses and films.", "g_per_cm3": 3.58}, "thermal_conductivity": {"method": "Calculated by the harmonic theory of Allen and Feldman, in r²SCAN+rVV10 without spin, by our plane-wave PAW DFT code. That relaxed each cell's atoms again at its volume, to 0.003 eV/Å, and found its force constants by perturbation theory, at 300 eV and Γ. They were interpolated to 4×4×4 wavevectors, with the long-ranged forces of the Born charges. Those forces are left out in cells 4 and 5, where the filled and empty levels at that k-point, which may be a defect's, lie within 0.5 eV, and the levels there are smeared by 0.05 eV. A mode's diffusivity sums its couplings to the others by the heat flux, and we gave that sum's delta function a Gaussian's standard deviation of 0.49 to 0.51 meV, which is four spacings of the lower half of the modes. The modes have Bose–Einstein statistics, and the structure is frozen at every temperature. Anharmonicity, the long free paths of sound waves, any electrons' heat and a film's interfaces are left out.", "known_error": "It usually reads low, and it failed its check on changes. For about 35 chalcogenide glasses and films at room temperature, it gave a median of about 0.75 of the measured value, and 0.6 to 1.15 for eight in ten. Most bulk selenides read about 0.7, as did Ge₂Sb₂Te₅, the best-measured film, while one laboratory's films and two Te-rich glasses mostly read high. It followed the changes among bulk Ge–Ga–Se glasses, but among like tellurides it did worse than assuming none. Other temperatures are unchecked, and many such glasses soften or crystallise below 600 K.", "numerical_tests": "In tests on about ten chalcogenide cells, another k-point moved the value at 300 K by up to 4%, and the recommended 500 eV by about 1% at most. Leaving out the Born charges' forces lowered it by 2 to 6%. VASP's force constants, with our own sum, gave 7% more in one cell. Twice the atoms moved GeSe₂'s by −1 ± 3%.", "at_300_k_w_per_m_k": 0.147, "its_standard_error_over_the_cells": 0.005, "by_cell_at_300_k_w_per_m_k": {"1": 0.153, "2": 0.138, "3": 0.148, "4": 0.132, "5": 0.142, "6": 0.167}, "thermal_diffusivity_at_300_k_mm2_per_s": 0.121, "by_temperature_w_per_m_k": {"100 K": 0.124, "150 K": 0.135, "200 K": 0.141, "250 K": 0.144, "300 K": 0.147, "400 K": 0.149, "500 K": 0.15, "600 K": 0.151}}, "minimum_thermal_conductivity": {"method": "Cahill and Pohl's formula, for comparison, with the speeds of sound from Voigt's averages of VASP's r²SCAN+rVV10 elastic constants. For those a learned potential proposed how the ions follow a strain.", "known_error": "It reads high. For about 35 chalcogenides, the value at 300 K was a median 1.3 times the measured one, and 1.1 to 2.1 for eight in ten. Such cells' Young's moduli average about 14% under the measured ones, so the speeds are probably a little low.", "longitudinal_and_transverse_speeds_km_per_s": [2.33, 1.29], "at_300_k_w_per_m_k": 0.27, "at_high_temperature_w_per_m_k": 0.28}, "thermodynamics": {"method": "Our harmonic sums over the same r²SCAN+rVV10 modes of our DFT code, at constant volume.", "known_error": "They weren't checked against measurements. They leave out anharmonicity, expansion, the glass transition and the configurational entropy.", "heat_capacity_j_per_g_k": {"100 K": 0.22, "150 K": 0.274, "200 K": 0.307, "250 K": 0.327, "300 K": 0.339, "400 K": 0.354, "500 K": 0.361, "600 K": 0.365}, "vibrational_entropy_at_300_k_j_per_k_and_mole_of_atoms": 36.2, "zero_point_energy_mev_per_atom": 35.9}, "vibrations": {"method": "Our sums over the same harmonic r²SCAN+rVV10 modes and Allen–Feldman diffusivities of our DFT code, with the cells pooled. A participation ratio is 1 where all atoms share a mode's energy equally.", "known_error": "They weren't checked against measurements. In four cells of various glasses, VASP's wavenumbers agreed within about 5 cm⁻¹ (root mean square). So small a cell describes the lowest band poorly, and overstates a localised mode's participation ratio.", "columns": ["per cent of the modes", "their mean diffusivity in mm²/s", "per cent of the conductivity at 300 K", "their mean participation ratio at Γ", "per cent of the infrared intensity at Γ, by the Born charges of cells 1, 2, 3 and 6"], "by_wavenumber_per_cm": {"0 to 50": [14.4, 0.3, 39.5, 0.29, 0.7], "50 to 100": [18.6, 0.181, 30.4, 0.37, 2.4], "100 to 150": [16.4, 0.098, 14.3, 0.32, 5.8], "150 to 200": [13.6, 0.05, 5.9, 0.2, 6.7], "200 to 250": [3.9, 0.018, 0.6, 0.11, 1.9], "250 to 300": [0.8, 0.008, 0.0, 0.03, 2.9], "300 to 350": [10.2, 0.028, 2.1, 0.1, 24.3], "350 to 400": [13.5, 0.055, 5.2, 0.19, 41.2], "400 to 450": [8.3, 0.034, 1.9, 0.15, 14.2], "450 to 500": [0.2, 0.0, 0.0, 0.03, 0.0], "500 to 550": [0.1, 0.0, 0.0, 0.02, 0.0]}}, "dielectric_response": {"method": "Perturbation theory in r²SCAN+rVV10 by our DFT code, on one shifted k-point, with the ions' part from the harmonic modes at Γ. One soft mode can dominate that part in a cell, so these are medians over cells 1, 2, 3 and 6.", "known_error": "These weren't checked against measurements, and defect levels in a quenched cell's gap can inflate them. In 99 chalcogenide cells the electronic constant was a median 6% above that of a method in VASP, and the static one 9%. In cells 1 and 3, the program warned that the k-points may be too few for this response.", "electronic_dielectric_constant": 6.33, "static_dielectric_constant": 8.99, "mean_born_charges_e": {"Ge": 2.66, "S": -1.4, "Te": 0.24}}, "run_times": ["r²SCAN+rVV10 relaxation, perturbation theory with a field and Allen–Feldman sums in our DFT code, 4 runs (100 atoms): 629 to 853 s each on 16 vCPUs (AMD EPYC).", "r²SCAN+rVV10 relaxation, perturbation theory and Allen–Feldman sums in our DFT code, 2 runs (100 atoms): 759 to 796 s each on 16 vCPUs (AMD EPYC)."]}